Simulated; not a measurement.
{"formula": "Sr3GaSb", "space_group": "C2/m", "property": "Bader charges", "method": {"name": "r²SCAN+rVV10, with Bader's analysis of the density", "program": "our DFT code", "known_error": "In our tests on over 100 crystals, our DFT code's and VASP's mean charges of an element differed by 0.01 e in the median, and by about 0.3 e at most, in perchlorates, where our DFT code's match a calculation with all the electrons."}, "notes": ["Sites are numbered by element in the order of the structure's list, and are given only where an element's atoms differ by 0.05 e or more.", "A Bader charge is not an oxidation state: in a salt it's usually smaller, and in an alloy it also counts how the atoms share the space.", "Our own script averages the atoms' charges, and gives any maximum of the density on a bond between two like atoms of a non-metal or metalloid to those atoms.", "Electrons between the atoms, as in an electride, count as an atom's unless the density has a maximum there.", "The values leave out spin–orbit coupling."], "values": {"mean_charges_e": {"Sr": 1.21, "Ga": -1.57, "Sb": -2.07}, "charges_of_unlike_sites_e": {"Sr1": 1.31, "Sr2": 1.34, "Sr3": 0.99}, "mean_basin_volumes_Å3": {"Sr": 26.2, "Ga": 44.2, "Sb": 57.4}}, "structure": {"cell": {"a": 17.31, "b": 4.504, "c": 9.279, "beta": 94.98}, "sites": [["Sr", "4i", 0.0498, 0, 0.1716], ["Sr", "4i", 0.2408, 0, 0.8157], ["Sr", "4i", 0.3931, 0, 0.4322], ["Ga", "4i", 0.2124, 0, 0.4376], ["Sb", "4i", 0.3913, 0, 0.0755]], "relaxed_in": "r²SCAN+rVV10", "starting_structure": "a calculated one from the Alexandria database"}, "ground_state": {"method": "r²SCAN+rVV10", "program": "our DFT code", "energy_above_hull_meV_per_atom": 117, "magnetic_order": "none"}, "run_times": {"this_property": ["Our DFT code, r²SCAN+rVV10 single point with Bader charges (10 atoms, 270 k-points): 17 s on 16 vCPUs (AMD EPYC)."]}}